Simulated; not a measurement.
{"formula": "Cu3NbS4", "space_group": "P-43m", "property": "the gap and the moments in a hybrid functional", "method": {"name": "a hybrid functional, starting from the crystal as relaxed in r²SCAN", "program": "dft", "settings": {"hybrid": "B3LYP"}, "run_in": "B3LYP", "as_run": ["The DFT code calculated the crystal as relaxed in r²SCAN, with no atom moved, in B3LYP, which has 20% exact exchange at every range, with parameters fitted to molecules."], "in_general": "Bands and any moments are made self-consistent in the hybrid from the ground state's magnetic order, with atoms held and without spin–orbit coupling. The less a crystal screens, the more exact exchange it needs. In our tests against 125 nonmagnetic solids' measured gaps, HSE06 was mostly nearer where PBE0 gave under 5 eV, which averaged 0.5 too wide. PBE0 was nearer above. Beyond 6.5 eV both fell short. The DFT code gives the levels and the moments, and our own scripts find the band edges among them."}, "notes": ["The DFT code calculated the crystal as relaxed in r²SCAN, with no atom moved, in B3LYP, which has 20% exact exchange at every range, with parameters fitted to molecules."], "structure": {"cell": {"a": 5.485}, "sites": [["Cu", "3c", 0, 0.5, 0.5], ["Nb", "1b", 0.5, 0.5, 0.5], ["S", "4e", 0.2568, 0.2568, 0.2568]], "relaxed_in": "r²SCAN", "starting_structure": "a measured one from the Crystallography Open Database"}, "values": {"band_gap_by_B3LYP_in_eV": 3.03}, "notes_on_the_results": {"notes": ["Band gap (B3LYP): 3.03 eV, indirect, from R to X. The least direct gap is 3.50 eV, at a point near k = (0.5, 0.5, 0.3). r²SCAN's own gap is 1.83 eV, and its least direct gap is 2.26 eV. Here k is in the reciprocal axes of the conventional cell."]}, "run_times": {"this_calculation": ["B3LYP single point with band energies (8 atoms, 54 k-points, bands at 6 k-points): 21 s on 16 vCPUs (AMD EPYC)."]}}